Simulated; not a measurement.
{"material": "amorphous Si₆₂Sr₃₈ oxynitride with 37% N", "nominal_atomic_percent": {"N": 21.37, "O": 36.39, "Si": 26.19, "Sr": 16.05}, "how_its_cells_were_made": "The learned potential PET-MAD-S 1.6 cooled 6 melts of about 103 atoms (starting temperature 3700 to 4400 K) at 81 to 97 K/ps, with its pressure corrected to DFT's, to 45% of their starting temperature, and then to 300 K in a few ps. VASP, in r²SCAN+rVV10 without spin, then relaxed each glass's atoms and volume at 0 K. Springs kept the hot anions from pairing. So fast a quench leaves more disorder than a real glass has, and the composition may really crystallise or unmix.", "cell": "Number 6 of 6. One cell's values scatter about the glass's.", "atoms_in_the_cell": {"N": 22, "O": 38, "Si": 27, "Sr": 17}, "structure": {"method": "A learned potential's quench, last relaxed in r²SCAN+rVV10 by our DFT code.", "cubic_cell_side_angstrom": 11.349, "positions_angstrom": {"N": [[2.61, 1.93, 8.56], [8.33, 6.56, 9.68], [7.57, 4.82, 4.51], [10.99, 3.52, 1.37], [1.18, 6.06, 6.97], [1.88, 7.78, 3.51], [8.9, 4.28, 8.17], [6.2, 3.88, 2.1], [3.72, 6.66, 8.31], [0.43, 0.17, 9.04], [0.84, 6.1, 1.7], [5.71, 10.93, 8.22], [1.0, 0.54, 6.24], [3.91, 4.07, 6.96], [9.85, 9.32, 4.97], [5.41, 2.21, 8.73], [5.16, 3.07, 4.54], [6.32, 5.55, 7.83], [3.24, 8.06, 6.06], [5.84, 0.27, 3.92], [4.28, 4.26, 9.49], [7.86, 9.33, 9.15]], "O": [[10.87, 5.09, 9.79], [9.72, 5.91, 0.52], [4.06, 1.76, 1.87], [4.43, 8.68, 3.69], [4.7, 9.72, 0.56], [3.47, 1.07, 5.2], [9.72, 5.26, 2.88], [2.52, 4.0, 4.54], [7.66, 2.31, 3.73], [9.66, 6.6, 5.05], [10.32, 0.92, 0.69], [1.03, 2.22, 10.79], [5.64, 7.82, 10.15], [4.54, 5.65, 4.76], [5.48, 7.32, 1.39], [9.95, 10.82, 7.19], [2.51, 10.17, 4.66], [7.81, 8.33, 0.39], [7.03, 4.23, 10.14], [0.87, 9.11, 1.3], [11.34, 2.85, 8.48], [1.4, 0.77, 3.42], [5.71, 8.42, 7.64], [10.84, 7.66, 9.94], [8.16, 0.06, 2.46], [7.6, 9.69, 6.49], [3.63, 4.19, 1.1], [10.53, 7.95, 2.85], [8.51, 0.37, 5.1], [10.28, 4.06, 5.16], [3.24, 7.46, 11.35], [5.55, 2.48, 11.33], [0.87, 9.4, 7.57], [7.9, 1.28, 8.16], [3.62, 9.25, 9.18], [9.73, 2.75, 10.42], [7.92, 7.82, 3.56], [6.0, 1.45, 6.3]], "Si": [[1.93, 0.35, 4.89], [7.63, 5.18, 8.83], [6.78, 9.67, 7.93], [5.68, 3.37, 9.96], [4.03, 4.2, 5.2], [1.07, 1.7, 9.2], [3.88, 2.95, 8.31], [8.99, 10.36, 5.91], [4.71, 5.24, 8.08], [0.29, 10.91, 7.43], [10.91, 2.34, 0.22], [9.22, 5.06, 4.44], [6.58, 3.66, 3.74], [6.34, 1.08, 7.86], [7.58, 8.08, 10.19], [4.83, 3.12, 1.39], [9.95, 6.39, 10.32], [0.77, 7.78, 2.24], [3.0, 8.57, 4.47], [5.09, 1.4, 4.93], [4.61, 8.04, 8.79], [4.68, 8.11, 0.25], [9.44, 7.98, 4.08], [10.78, 5.17, 1.58], [2.56, 6.93, 7.02], [10.12, 3.76, 9.14], [7.48, 0.66, 3.81]], "Sr": [[6.59, 9.39, 2.35], [3.7, 6.24, 2.52], [1.34, 9.11, 10.25], [1.93, 2.9, 2.41], [8.11, 2.34, 1.21], [10.58, 7.63, 7.37], [10.69, 10.68, 2.61], [1.16, 3.31, 6.46], [3.65, 10.86, 2.53], [2.22, 5.34, 10.68], [7.55, 6.16, 1.67], [4.43, 0.2, 10.25], [8.45, 2.73, 6.27], [6.25, 7.08, 5.52], [3.36, 10.4, 7.08], [0.78, 5.86, 4.55], [9.3, 0.02, 9.64]]}}, "density": {"method": "The volume that VASP's r²SCAN+rVV10 gave after the learned potential's quench.", "known_error": "It was 4% from the measured density (root mean square) in 45 oxide glasses and dense films.", "g_per_cm3": 3.59}, "thermal_conductivity": {"method": "Calculated by the harmonic theory of Allen and Feldman, in r²SCAN+rVV10 without spin, by our plane-wave PAW DFT code. That relaxed the cell's atoms again at its volume, to 0.003 eV/Å, and found its force constants by perturbation theory, at 500 eV and Γ. They were interpolated to 4×4×4 wavevectors, with the long-ranged forces of the Born charges. A mode's diffusivity sums its couplings to the others by the heat flux, and we gave that sum's delta function a Gaussian's standard deviation of 1.3 meV, which is four spacings of the lower half of the modes. The modes have Bose–Einstein statistics, and the structure is frozen at every temperature. Anharmonicity, the long free paths of sound waves, any electrons' heat and a film's interfaces are left out.", "known_error": "It usually reads low, and it failed its check on films. For about 55 bulk oxide glasses at room temperature, it gave a median 0.8 of the measured value, and 0.65 to 1.1 for eight in ten. About a quarter of those were measured as diffusivities, which we multiplied by our own heat capacities. For 19 oxide and nitride films the median was 0.8 too, but that range was 0.5 to 1.6, and it predicted the changes between one laboratory's films no better than assuming none. In–Zn and In–Ga–Zn oxides read 0.45 to 0.75, and no oxide of Hf or Zr could be checked. Other temperatures are nearly unchecked, and the cold values can be much lower still, as Si₃N₄'s was at 100 K.", "at_300_k_w_per_m_k": 0.713, "along_x_y_and_z_at_300_k_w_per_m_k": [0.717, 0.732, 0.689], "by_temperature_w_per_m_k": {"100 K": 0.366, "150 K": 0.499, "200 K": 0.594, "250 K": 0.662, "300 K": 0.713, "400 K": 0.78, "500 K": 0.822, "600 K": 0.848}}, "dielectric_response": {"method": "Perturbation theory in r²SCAN+rVV10 by our DFT code, on a shifted 2×2×2 mesh, with the ions' part from the harmonic modes at Γ. One soft mode can dominate that part in a cell.", "known_error": "These weren't themselves checked against measurements. In 356 oxide cells both constants were a median 2% above those of a method in VASP, whose static constant erred by about 25% against measured oxides. That one was 1.6 to 1.8 times too high for five of nine films with much La or Zr, and only 0.4 to 0.6 of the four highest measured constants, those of Nb₂O₅, SrTa₂O₆, LaLuO₃ and a bismuth borate.", "electronic_dielectric_constant": 3.16, "static_dielectric_constant": 10.0, "mean_born_charges_e": {"N": -2.24, "O": -1.97, "Si": 3.05, "Sr": 2.46}}, "run_times": ["r²SCAN+rVV10 relaxation, perturbation theory with a field and Allen–Feldman sums in our DFT code (104 atoms): 601 s on 16 vCPUs (AMD EPYC)."]}